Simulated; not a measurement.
{"formula": "Zn(NH3)CO3", "space_group": "Pna2_1", "property": "point defect", "of": {"defect": "F on O's site", "site": ["O", "4a", 0.218, 0.9687, 0.1745]}, "method": {"name": "r²SCAN+rVV10 supercell at one k-point, searched from several starting structures in PBEsol, corrected for its size, and set against HSE06's band edges", "program": "VASP 6.6.1, with our DFT code for the band edges and the permittivity, and pydefect 0.10.1 for the correction"}, "notes": ["Charges from +1 to −1 were calculated, in a supercell of 72 atoms whose images lie 9.2 Å apart. There, at one mean-value k-point, away from Γ, VASP relaxed 13 defect structures with PBEsol, and then, with r²SCAN+rVV10, the best at each charge that the defect held. A relaxation stops, often at its first step in the second functional, once it is predicted to gain under 4 meV more in the first or 8 meV in the second, and that gain is counted. One that runs out of steps may have up to 50 meV left. The size correction (after Kumagai and Oba) uses a static permittivity of 4.5 to 5.2 by axis. Of three sites it is on the one that is lowest at a charge of +1, by 0.09 and 0.10 eV in PBEsol. Its other charges were started only there, and on another site its levels may differ.", "The remaining notes are on the crystal's structure and ground state.", "The gap in r²SCAN+rVV10 is typically 20 to 30% too narrow, by our tests."], "caution": "Some of these results are doubtful; see the notes after them.", "structure": {"cell": {"a": 9.197, "b": 7.544, "c": 5.256}, "sites": [["Zn", "4a", 0.1426, 0.1825, 0], ["C", "4a", 0.122, 0.8616, 0.2578], ["O", "4a", 0.0148, 0.1065, 0.7241], ["O", "4a", 0.1606, 0.7188, 0.3731], ["O", "4a", 0.218, 0.9687, 0.1745], ["N", "4a", 0.0607, 0.3455, 0.2605], ["H", "4a", 0.0446, 0.6304, 0.7112], ["H", "4a", 0.0612, 0.2818, 0.4321], ["H", "4a", 0.11, 0.4654, 0.2861]], "relaxed_in": "r²SCAN+rVV10", "starting_structure": "a calculated one from the Materials Project"}, "values": {"host_band_gap_eV": 5.8, "stable_charges": [1, -1], "transition_levels": [{"charges": "+1/-1", "above_valence_band_eV": 3.15, "below_conduction_band_eV": 2.65}], "formation_energy_with_fermi_level_at_valence_band_top_eV": {"+1": -0.76, "0": 2.84, "-1": 5.55}, "formation_energy_with_fermi_level_in_mid_gap_eV": 2.14, "growth_for_these_energies": {"chemical_potentials_from_elements_at_0_K_eV": {"F": -3.69, "O": -2.39}, "in_equilibrium_with": ["elemental C", "solid ZnO from the Materials Project", "solid ZnCO₃ from the Materials Project", "solid NH₄CH₂O₂N from the Materials Project", "solid NH₄F from the Materials Project", "solid (NH₄)₂CO₃·H₂O from OQMD"]}, "capture_of_a_carrier": {"charge_before": 0, "captures": "electron", "zero_phonon_line_eV": 3.09, "relaxation_energy_eV": 2.15, "mean_phonon_energy_meV": 80, "huang_rhys_factor": null, "classical_barrier_to_nonradiative_capture_eV": 0.1, "emission_peak_if_radiative_eV": null, "emission_width_at_300_K_eV": null}}, "ground_state": {"method": "r²SCAN+rVV10", "program": "our DFT code", "energy_above_hull_meV_per_atom": 3, "magnetic_order": "none"}, "notes_on_the_results": {"notes": ["Aligned by the mean electrostatic potential, HSE06's valence-band top lies 0.92 eV below r²SCAN+rVV10's, and its conduction-band bottom 0.55 eV above r²SCAN+rVV10's, whose gap is 4.33 eV with the supercell's settings. Unless it is said below, a deep level stays put while those edges move, so its depth changes by that edge's shift.", "The level (+1/−1) takes more than one electron at once (negative U), and there the charge 0 lies 0.45 eV higher.", "At a charge of +1, it has 1 C at 1.40 Å, where O had 1 C at 1.27 Å and 1 Zn at 1.98 Å (of which 1 Zn is now 2.43 Å away). At a charge of −1, it has 1 H at 1.59 Å and 2 Zn at 2.13 to 2.26 Å, where O had 1 C at 1.27 Å and 1 Zn at 1.98 Å (of which 1 C is now 2.73 Å away), and lies 1.4 Å off the site, and 2 H atoms have moved 0.6 to 0.8 Å off their sites.", "By these energies the crystal can't form from H₂, N₂ and O₂ at 1000 K and 1 bar (−0.71 eV for H, −1.03 eV for N and −1.10 eV for O), so, of the growths that its competing phases allow, the one that needs the least of those gases is taken, whether or not it is the best. These energies put the crystal 3 meV per atom above its competing phases of other formulas, which is within the functional's error, so it is taken as level with them, which narrows the chemical potentials' range or fixes them.", "At a charge of 0 the defect can capture an electron from the conduction-band bottom, which frees 3.09 eV. The atoms then move, by 5.3 amu^½ Å in mass-weighted distance, and give 2.15 eV to phonons, so the emission peaks at 0.94 eV. Of that relaxation, 0.41 eV is the correction for the cell's size, mostly for the ions' polarisation beyond it. The motion and its forces are only those within the cell. By the forces that set off that motion, the phonons' mean energy is 80 meV, and so the Huang–Rhys factor is 27. That makes the band 0.98 eV wide at half its height in the cold, and 1.02 eV at 300 K. The two states' parabolas cross 0.10 eV up, which is the classical barrier to capture without light. Any error in HSE06's gap passes into these energies. This capture is at the level (0/−1), 2.71 eV above the valence-band top and 3.09 eV below the conduction-band bottom. That isn't among the levels above, since the state at a charge of 0 misses being stable by 0.45 eV where it comes nearest. In that state, with one unpaired electron and 46% of the atoms' spin on one C, it has 1 H at 1.68 Å and 2 Zn at 1.99 to 2.45 Å, where O had 1 C at 1.27 Å and 1 Zn at 1.98 Å (of which 1 C is now 2.57 Å away), and lies 1.0 Å off the site. Stiff modes rule the phonons' mean energy, and far softer ones the atoms' motion, so that Huang–Rhys factor can't be trusted. By these energies so much of what the capture frees goes to phonons that it would hardly give light, so its peak and width are only for information. The electron is taken from its band's edge, though by this method it first traps itself in this crystal, by perhaps 0.23 eV, which would lower the zero-phonon line by as much. In our tests in GaN, this method's emission peaks were 0.15 to 0.9 eV too low.", "With the Fermi level less than 0.76 eV above the valence-band top, or less than 0.26 eV below the conduction-band bottom, its energy is below zero, so it would form until it had pushed the Fermi level back.", "Only the nearest neighbours are listed, so longer bonds may be left out. HSE06 often makes so wide a gap too narrow, by a few tenths of an eV or, in the widest, by over 2 eV, so levels may lie further from one edge or both than is given, and one just inside the true gap may be missed. The edges' error also passes into the formation energies of charged states, and of those with a shallow or localised carrier."], "on_the_method": {"known_error": "Twenty donors' levels were 0.15 eV from measured ones on average, but the seven deeper than 0.1 eV were 0.4 off and the worst 1.4; formation energies were 0.5 eV off for Schottky and Frenkel pairs, nearly all in halides, and a like calculation of neutral oxygen vacancies was 0.8 eV off."}}, "run_times": {"this_property": ["Our DFT code, r²SCAN single point (36 atoms, 45 k-points): 16 s on 4 vCPUs (AMD EPYC).", "Our DFT code, r²SCAN single point (36 atoms, 120 k-points): 16 s on 16 vCPUs (AMD EPYC).", "Our DFT code, r²SCAN single point with band energies (36 atoms, 45 k-points, bands at 54 k-points): 19 s on 16 vCPUs (AMD EPYC).", "Our DFT code, r²SCAN single point with band energies (36 atoms, 45 k-points, bands at 4 k-points): 25 s on 4 vCPUs (AMD EPYC).", "Our DFT code, HSE06 single point (36 atoms, 18 k-points): 58 s on 16 vCPUs (AMD EPYC).", "Our DFT code, r²SCAN single point with band energies (36 atoms, 64 k-points, bands at 4 k-points): 11 s on 16 vCPUs (AMD EPYC).", "Our DFT code, r²SCAN DFPT Γ-point phonons, permittivity and Born charges with their ground state (36 atoms, 45 k-points, further k-points of its own for the field's response): 84 s on 16 vCPUs (AMD EPYC).", "pydefect, finite-size charge corrections, 14 runs: 2 s each on 4 vCPUs, summing to 28 s.", "Its runs, timed or not, include those on the perfect crystal, and any on an element, but not those behind its hull of competing phases."]}}